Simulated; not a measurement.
{"formula": "Fe3Al2Si4", "space_group": "Cmcm", "property": "relaxed structure and ground state", "method": {"name": "BEEF-vdW", "program": "VASP 6.6.1", "in_general": "The crystal is relaxed with density functional theory in VASP, a plane-wave PAW code, using BEEF-vdW, a nonlocal van der Waals functional that was trained on molecules, solids and surfaces, with spin. DFT starts from a learned potential's guess (PET-MAD or PET-OMat) where that lies near the starting structure, and from the starting structure too where the guess goes far. A few collinear magnetic orders are tried wherever a moment survives, and the relaxation keeps the starting symmetry unless such an order lowers it. All this is at 0 K, for perfectly ordered crystals, without zero-point energy, spin–orbit coupling or a Hubbard U. VASP gives the energies, forces and stresses, and our own optimiser moves the atoms and the cell, with the stress corrected for the finite cutoff."}, "structure": {"cell": {"a": 3.652, "b": 12.216, "c": 10.072}, "sites": [["Fe", "4c", 0, 0.1474, 0.25], ["Fe", "8f", 0, 0.3505, 0.1256], ["Al", "8f", 0, 0.4423, 0.6092], ["Si", "4c", 0, 0.7594, 0.25], ["Si", "4c", 0, 0.9546, 0.25], ["Si", "8f", 0, 0.1806, 0.0135]], "relaxed_in": "BEEF-vdW", "starting_structure": "a measured one from the Crystallography Open Database", "before_relaxation": {"space_group": "Cmcm", "cell": {"a": 3.669, "b": 12.385, "c": 10.147}, "sites": [["Fe", "4c", 0, 0.1472, 0.25], ["Fe", "8f", 0, 0.351, 0.1254], ["Al", "8f", 0, 0.4425, 0.6086], ["Si", "4c", 0, 0.7604, 0.25], ["Si", "4c", 0, 0.9552, 0.25], ["Si", "8f", 0, 0.1809, 0.015]]}}, "values": {"volume_Å3_per_atom": 12.48, "density_g_per_cm3": 4.93, "formation_energy_eV_per_atom": -0.367, "band_gap_eV": 0.0, "magnetic_order": "none"}, "measured": ["Measured at 293 K: a = 3.669 Å, b = 12.385 Å and c = 10.147 Å (Yanson et al., Acta Crystallographica C, 1996; COD 2005762). The relaxed volume is 2.5% smaller. In the measured cell, the relaxed fractional coordinates put every atom within 0.02 Å of its measured place."], "notes_on_the_results": {"notes": ["Relaxed Fe₃Al₂Si₄: space group Cmcm, 18 atoms in the primitive cell, 12.48 Å³ per atom, 4.93 g/cm³", "Neighbours: Fe1 has 5 Si (2 at 2.28, 1 at 2.36 and 2 at 2.42 Å), 4 Al at 2.56 Å and 2 Fe at 2.78 Å. Fe2 has 7 Si at 2.33 to 2.55 Å, 2 Fe at 2.51 and 2.78 Å and 2 Al at 2.54 and 2.62 Å. Al has 4 Fe (1 at 2.54, 2 at 2.56 and 1 at 2.62 Å), 5 Si (2 at 2.55, 2 at 2.63 and 1 at 2.84 Å) and 2 Al at 2.61 and 2.84 Å. Si1 has 6 Fe (2 at 2.28 and 4 at 2.48 Å), 3 Si (1 at 2.38 and 2 at 2.75 Å) and 2 Al at 2.84 Å. Si2 has 5 Fe (1 at 2.36 and 4 at 2.55 Å), 1 Si at 2.38 Å and 4 Al at 2.63 Å. Si3 has 4 Fe (2 at 2.33, 1 at 2.36 and 1 at 2.42 Å), 3 Si (2 at 2.51 and 1 at 2.75 Å) and 2 Al at 2.55 Å.", "Formation energy: −0.367 eV per atom, from ferromagnetic bcc Fe (space group Im-3m), fcc Al (space group Fm-3m) and Si (space group Fd-3m).", "Magnetism: no moments. No lower state came from starting with parallel or opposed spins.", "Band gap (BEEF-vdW): none, so it is a metal. Its electrons could fill whole bands, but these overlap the next by at least 1.41 eV. The density of states at the Fermi level, averaged over about 0.1 eV, is 0.23 per eV per atom."]}, "run_times": {"this_calculation": ["VASP, BEEF-vdW single point, 19 runs: from 83 s (18 atoms, 144 k-points, light settings) to 38 min (36 atoms, 72 k-points, spin-polarised, light settings) on 32 vCPUs, summing to 2.2 h.", "The learned potential PET-OMat, finite-difference Hessian to precondition DFT's relaxation (18 atoms): 10 s on 4 vCPUs (AMD EPYC).", "VASP, BEEF-vdW relaxation (18 atoms, 96 k-points, 5 steps): 8.4 min on 32 vCPUs (AMD EPYC).", "VASP, BEEF-vdW single point with band energies (18 atoms, 192 k-points, bands at 131 k-points): 4.7 min on 32 vCPUs (AMD EPYC).", "Together these used 78 vCPU-hours."]}}